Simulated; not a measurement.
{"formula": "Ca2Nb2O7", "space_group": "Cmc2_1", "property": "large polarons", "method": {"name": "r²SCAN, by Fröhlich's model and Feynman's solution of it, from the band masses, the Born charges and the vibrations at Γ", "program": "dft", "known_error": "In our tests on six simple semiconductors and halides, the electrons' coupling lay within 20% of the value that follows from measurements in five (listed by Devreese, arXiv:cond-mat/0004497) and was half of it in CuCl (whose measured phonon we took from memory), and holes, edges of d or f bands and compounds of Pb, Bi or Po weren't tested."}, "notes": ["Masses are in electron masses, at the polar phonons' energy from each band edge, and α is the Fröhlich coupling. The model leaves out short-range forces, which can trap a carrier whatever its α.", "Here k is in the reciprocal vectors of the cell that is given.", "The remaining notes are on the crystal's structure and ground state.", "In a wide-gap oxide of Ti, V, Nb, Ta, Mo or W, the gap in r²SCAN is typically 0 to 15% below the measured edge of absorption, by our tests."], "structure": {"cell": {"a": 3.879, "b": 26.363, "c": 5.594}, "sites": [["Ca", "4a", 0, 0.0505, 0], ["Ca", "4a", 0, 0.2127, 0.4448], ["Nb", "4a", 0, 0.3388, 0.4875], ["Nb", "4a", 0, 0.4415, 0.0109], ["O", "4a", 0, 0.0452, 0.5534], ["O", "4a", 0, 0.1485, 0.0271], ["O", "4a", 0, 0.2829, 0.6988], ["O", "4a", 0, 0.3007, 0.2139], ["O", "4a", 0, 0.3839, 0.8358], ["O", "4a", 0, 0.4111, 0.339], ["O", "4a", 0, 0.4858, 0.735]], "relaxed_in": "r²SCAN", "starting_structure": "a guess, made by putting other elements into another crystal's structure, and relaxing or resizing it with learned potentials"}, "values": {"electron_frohlich_coupling": 4.64, "electron_polaron_binding_meV": 332, "electron_polaron_mass_m_e": null, "hole_frohlich_coupling": null, "hole_polaron_binding_meV": null, "hole_polaron_mass_m_e": null, "mean_longitudinal_polar_phonon_meV": 69}, "ground_state": {"method": "r²SCAN", "program": "dft", "energy_above_hull_meV_per_atom": 22, "magnetic_order": "none"}, "notes_on_the_results": {"notes": ["ε∞ is 4.38 and ε₀ is 35.6, and 1/ε∞ − 1/ε₀, as a mean over directions, is 0.200. The longitudinal polar modes that screen most lie between 32 and 109 meV. One mean stands for them only roughly.", "Electrons, at Γ: the conductivity mass is 1.8, and α uses ⟨√m⟩² = 2.4. Summed over the polar modes, α is 4.64, and with a mean phonon of 67 meV the length √(ħ/2mω) is 4.9 Å. The polaron is bound by 332 meV, and its mass is 9.9. With the band's anisotropy, the coupling adds to the polaron's mass, to first order, as α = 6.77 would in a round band. By direction and band, the masses run from about 0.76 to 13 or more, so one mass stands for them only roughly. The polaron's mass counts as no value, since at so strong a coupling it rises steeply with any error in α, and the carrier may trap itself.", "Holes, at the zone-boundary point k = (0.5, 0.5, 0): by our interpolation, one of their bands is flat, or curves the other way, in some direction, so no mass is given, and the model isn't applied.", "Each band within 0.12 eV of an edge is calculated out to 0.4 Å⁻¹ from it, and interpolated smoothly between the calculated directions. The conductivity mass is from the carriers' mean squared speed in those bands, by Boltzmann's weights. Their kT is set to two fifths of the phonons' energy, so that a parabolic band's current would be carried at that energy.", "For the coupling and the range of masses, a band is taken as a parabola in each direction, which understates α and the polaron's mass where it flattens further out. Where it doesn't reach the phonons' energy, the parabola is fitted where it comes nearest to that, and is rough. In the coupling, a split-off band counts by its Boltzmann factor at 300 K, or is left out if it's over 0.04 eV away and flat in some direction. A polaron's mass is the conductivity mass times the factor that Feynman's whole solution gives for the ellipsoid that best fits its band.", "The remaining notes are on the crystal's structure and ground state.", "The crystal lies 22 meV per atom above another structure of this formula, in space group Pna2_1."]}, "run_times": {"this_property": ["r²SCAN DFPT Γ-point phonons, permittivity and Born charges with their ground state (22 atoms, 40 k-points, further k-points of its own for the field's response): 76 s on 16 vCPUs (AMD EPYC).", "r²SCAN DFPT Γ-point phonons with their ground state (22 atoms, 160 k-points): 2.4 min on 16 vCPUs (AMD EPYC).", "r²SCAN single point with band energies, 2 runs (22 atoms, 40 k-points): 16 s (bands at 56 k-points) and 22 s (bands at 91 k-points) on 16 vCPUs (AMD EPYC).", "r²SCAN single point with band energies (22 atoms, 40 k-points, bands at 10 k-points): 19 s on 4 vCPUs (AMD EPYC).", "Together these used 70 vCPU-minutes."]}}